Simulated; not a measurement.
{"formula": "NiSi64", "space_group": "P-43m", "property": "Seebeck coefficient against doping and temperature", "of": {"carriers": "electrons"}, "method": {"name": "Boltzmann equation at a constant relaxation time, on r²SCAN's bands with spin–orbit coupling", "program": "The DFT code and BoltzTraP2 26.3.1", "known_error": "In our tests on 18 doped crystals with gaps under 1 eV in r²SCAN, it missed 76 measured coefficients by 24 μV/K in the median, and nine in ten by under 100. Our checks add no k-points between the lines that a note describes, so a value can occasionally be off by several times what they show, above all where many bands cross near an edge, as in a supercell."}, "notes": ["But for a few atoms, the crystal's cell is nearly 32 copies of a smaller one. The smaller cell's bands and phonon branches are folded into this one's zone, so a gap may be direct, or a state or mode lie at Γ, only by that folding.", "In an intermetallic compound of a transition metal, HSE06 can make the gap far too wide.", "Each mass is that of one parabolic band with as many electrons and the same conductivity or Seebeck coefficient. Those are of the electrons alone, and count the undoped crystal's own among them.", "While one sign of carrier conducts, the coefficient depends on how the relaxation time changes with energy, and not on its length. The second set of values has scattering in proportion to the density of states, which in doped crystals missed measurements by more, nearly always falling short, and sometimes had the wrong sign.", "Doping only moves the Fermi level in the static crystal's bands, which is crude at 10²¹ per cm³. Phonon drag and polarons are left out, and whether the crystal can be so doped or so heated isn't calculated.", "The remaining notes are on the crystal's structure and ground state.", "In an intermetallic compound, boride, carbide or silicide of a transition metal, the gap in r²SCAN can be too wide as well as too narrow."], "caution": "Some of these results are doubtful; see the notes after them.", "values": {"net_doping_per_cm3": [1e+18, 1e+19, 1e+20, 1e+21], "seebeck_coefficient_microvolt_per_K": {"300 K": [-366, -195, -105, -41], "600 K": [-401, -328, -168, -73], "900 K": [-99, -294, -226, -106]}, "seebeck_coefficient_with_scattering_by_density_of_states_microvolt_per_K": {"300 K": [-282, -103, -44, -12], "600 K": [-380, -211, -83, -15], "900 K": [-269, -259, -125, -35]}, "conductivity_over_relaxation_time_1e18_per_ohm_m_s": {"300 K": [0.073, 0.67, 5.5, 41], "600 K": [0.071, 0.57, 5.2, 39], "900 K": [0.41, 0.66, 4.8, 38]}, "undoped_seebeck_coefficient_microvolt_per_K": {"300 K": 4, "600 K": -13, "900 K": -58}, "undoped_seebeck_coefficient_with_scattering_by_density_of_states_microvolt_per_K": {"300 K": -831, "600 K": -394, "900 K": -262}, "undoped_conductivity_over_relaxation_time_1e18_per_ohm_m_s": {"300 K": 7.2e-05, "600 K": 0.04, "900 K": 0.4}, "undoped_carriers_of_each_sign_per_cm3": {"300 K": 540000000000000.0, "600 K": 3.8e+17, "900 K": 4.7e+18}, "fermi_level_above_the_conduction_band_bottom_eV": {"300 K": [-0.04, 0.03, 0.14, 0.41], "600 K": [-0.15, -0.03, 0.12, 0.4], "900 K": [-0.18, -0.12, 0.07, 0.38]}, "conductivity_mass_in_electron_masses": {"300 K": [0.38, 0.42, 0.51, 0.69], "600 K": [0.48, 0.49, 0.55, 0.71], "900 K": [0.55, 0.56, 0.59, 0.73]}, "seebeck_mass_in_electron_masses": {"300 K": [0.37, 0.43, 0.82, 1.4], "600 K": [0.61, 0.64, 0.78, 1.3], "900 K": [0.78, 0.79, 0.87, 1.3]}, "highest_power_factor_over_relaxation_time_1e10_W_per_m_K2_s": {"300 K": 7.3, "600 K": 21, "900 K": 43}, "doping_at_that_power_factor_per_cm3": {"300 K": 8e+20, "600 K": 1e+21, "900 K": 1e+21}, "seebeck_coefficient_at_that_power_factor_microvolt_per_K": {"300 K": -46, "600 K": -73, "900 K": -106}, "with_a_coefficient_of_at_least_100_microvolt_per_K": {"highest_power_factor_over_relaxation_time_1e10_W_per_m_K2_s": {"300 K": 6.0, "600 K": 16}, "doping_at_that_power_factor_per_cm3": {"300 K": 1e+20, "600 K": 3e+20}, "seebeck_coefficient_at_that_power_factor_microvolt_per_K": {"300 K": -105, "600 K": -101}}, "gap_of_these_bands_eV": 0.54}, "structure": {"cell": {"a": 10.888}, "sites": [["Ni", "1a", 0, 0, 0], ["Si", "4e", 0.1268, 0.1268, 0.1268], ["Si", "4e", 0.2513, 0.2513, 0.2513], ["Si", "4e", 0.625, 0.625, 0.625], ["Si", "4e", 0.7499, 0.7499, 0.7499], ["Si", "6f", 0.2493, 0, 0], ["Si", "6g", 0.2501, 0.5, 0.5], ["Si", "12h", 0.2496, 0.5, 0], ["Si", "12i", 0.125, 0.125, 0.6256], ["Si", "12i", 0.3753, 0.3753, 0.1247]], "relaxed_in": "r²SCAN", "starting_structure": "a calculated one from the Open Quantum Materials Database"}, "ground_state": {"method": "r²SCAN", "program": "dft", "energy_above_hull_meV_per_atom": 30, "magnetic_order": "none"}, "notes_on_the_results": {"notes": ["The undoped crystal's own electrons and holes change the coefficient by 10 μV/K or more up to 10¹⁸ per cm³ at 600 K and up to 10¹⁹ at 900 K, and the second set's often at heavier doping and lower temperature too. Those values hang on the gap, and on giving electrons and holes the same relaxation time.", "The bands have a gap of 0.54 eV, against a gap of 0.54 eV without spin–orbit coupling.", "Within 0.3 eV of their bottom, the conduction bands have minima at Γ (one valley).", "The sums count the calculated bands' states within 1.2 eV of the band edges, with BoltzTraP2's limit on the Fermi function's argument (fd._FD_XMAX) set to 60. For the second set, our script finds the mean squared velocity at each energy in bins of 0.005 meV, on up to eight randomly shifted k-meshes.", "BoltzTraP2 interpolated the bands from 342 k-points that symmetry leaves distinct, and misses further points near the edges by about 1 meV. The crystal's lattice planes lie up to 10.9 Å apart, so each k-point near a band edge was put on a line of 16 across the zone, at right angles to those planes. As a check, the sums were repeated with lines of half as many, with other random shifts. That changes the given tables of Seebeck coefficients and conductivities by 1% or less, with a coefficient's size taken as at least 86 μV/K and at most 500.", "The undoped values hang on the gap, and the coefficient above all on the assumption that electrons and holes have the same relaxation time. At 300 K the two sets disagree even in its sign, so the bands alone don't settle it. At 300 K they hold only for a perfect crystal, since a real one's defects can outnumber so few carriers.", "The highest power factor is sought among the dopings of 10¹⁷ to 10²¹ per cm³ that give the coefficient the carriers' own sign, and leave the Fermi level within 0.5 eV of the gap. At 600 and 900 K it is still rising at one of those limits. At 300 and 600 K its coefficient is under 100 μV/K in size, so the carriers' own conduction of heat would leave a poor thermoelectric."]}, "run_times": {"this_property": ["r²SCAN+SOC single point with band energies, 4 runs (65 atoms, 3×3×3 k-mesh): from 1.9 min (bands at 6 k-points) to 8.3 min (bands at 37 k-points) on 16 vCPUs (Intel Xeon), summing to 23 min.", "r²SCAN+SOC single point with band energies, 2 runs (65 atoms, 3×3×3 k-mesh): 38 min (bands at 111 k-points) and 41 min (bands at 112 k-points) on 16 vCPUs (Intel Xeon).", "BoltzTraP2, band interpolation and Boltzmann transport, 2 runs (65 atoms, 70 bands): 33 s (292 irreducible k-points) and 34 s (342 irreducible k-points) on 4 vCPUs (AMD EPYC).", "BoltzTraP2, band interpolation and search for valleys (65 atoms, 70 bands, 125 irreducible k-points): 4 s on 4 vCPUs (AMD EPYC).", "Together these used 27 vCPU-hours."]}}